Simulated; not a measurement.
{"formula": "ScZnGa5", "space_group": "P4/mmm", "property": "relaxed structure and formation energy", "method": {"name": "r²SCAN", "program": "dft", "known_error": "On alloys and other crystals with few anions or none in our tests, it missed measured formation enthalpies by 0.05 eV per atom and volumes by 1.5% on average. Its competing phases and elements may have used any of our builds. Put on one zero, their energies agreed within 0.13 meV per atom in nine of ten, but about one magnetic run in fifty ended in another state."}, "notes": ["A learned potential took the relaxation's first steps, and DFT finished it. No distortion of lower symmetry was looked for, except any that an order of spins or orbitals brings, so the crystal may be unstable against one.", "The hull is built from a list of measured and predicted phases of these elements, in the same method. Most of those were relaxed by a learned potential and then loosely by DFT, which in a few left the potential's cell as it was.", "In our tests the cohesive energies of 22 transition metals missed by 0.4 eV per atom on average, and a compound carries its elements' errors in proportion.", "The states at the Fermi level are averaged over about 0.1 eV.", "A label such as Ga1 counts that element's sites, in the structure's order.", "The formation energy is relative to hcp Sc (ferromagnetic in r²SCAN, unlike the real metal; the moments lower that metal by about 40 meV per Sc atom), hcp Zn and α-Ga.", "Our list of phases has no other structure of this formula, so none was compared."], "structure": {"cell": {"a": 4.291, "c": 6.682}, "sites": [["Sc", "1a", 0, 0, 0], ["Zn", "1b", 0, 0, 0.5], ["Ga", "1c", 0.5, 0.5, 0], ["Ga", "4i", 0, 0.5, 0.2888]], "relaxed_in": "r²SCAN", "before_relaxation": {"source": "a calculated one from the Alexandria database", "space_group": "P4/mmm", "cell": {"a": 4.419, "c": 6.577}, "sites": [["Sc", "1a", 0, 0, 0], ["Zn", "1b", 0, 0, 0.5], ["Ga", "1c", 0.5, 0.5, 0], ["Ga", "4i", 0, 0.5, 0.2882]]}}, "values": {"formation_energy_eV_per_atom": -0.208, "energy_above_hull_meV_per_atom": 89, "cohesive_energy_eV_per_atom": 3.02, "band_gap_eV": 0.0, "states_at_fermi_level_per_eV_per_atom": 0.26, "unenhanced_sommerfeld_coefficient_mJ_per_K2_per_mol_of_atoms": 0.61, "density_g_per_cm3": 6.19, "volume_Å3_per_atom": 17.58, "magnetic_order": "none", "dimensions_of_bonding": 3, "is_polar": false, "nearest_neighbours_Å": {"Zn–Ga": 2.57, "Ga–Ga": 2.82, "Sc–Ga": 2.89}, "neighbours": {"Sc": "12 Ga (8 at 2.89 and 4 at 3.03 Å)", "Zn": "8 Ga at 2.57 Å [cube]", "Ga1": "8 Ga at 2.89 Å and 4 Sc at 3.03 Å [cuboctahedron]", "Ga2": "2 Zn at 2.57 Å, 7 Ga (1 at 2.82, 2 at 2.89 and 4 at 3.03 Å) and 2 Sc at 2.89 Å"}, "shortest_distances_of_other_pairs_Å": {"Sc–Zn": 3.34}, "lowest_mixture_of_other_formulas": [{"formula": "Sc2ZnGa5", "space_group": "Pbam", "share_of_atoms": 0.547, "formation_energy_eV_per_atom": -0.519, "structure_is_from": "Alexandria"}, {"formula": "Ga", "share_of_atoms": 0.373}, {"formula": "ScZn12", "space_group": "I4/mmm", "share_of_atoms": 0.081, "formation_energy_eV_per_atom": -0.163, "structure_is_from": "the Materials Project"}], "energy_above_that_mixture_meV_per_atom": 89}, "notes_on_the_results": {"notes": ["No lower state came from starting with parallel or opposed spins.", "Its electrons could fill whole bands, but these overlap the next by at least 1.72 eV."]}, "run_times": {"relaxation_and_ground_state": ["The learned potential PET-MAD, first guess at the structure, which DFT may not use (7 atoms): 12 s on 4 vCPUs (AMD EPYC).", "r²SCAN single point, 9 runs: from 8 s (7 atoms, 72 k-points, spin-polarised) to 27 s (14 atoms, 128 k-points, spin-polarised, light settings) on 4 vCPUs (Intel Xeon), summing to 2.3 min.", "r²SCAN relaxation (7 atoms, 294 k-points, 4 steps): 15 s on 4 vCPUs (Intel Xeon).", "r²SCAN relaxation (7 atoms, 720 k-points, 7 steps): 15 s on 16 vCPUs (Intel Xeon).", "r²SCAN single point with band energies (7 atoms, 384 k-points, bands at 179 k-points): 24 s on 4 vCPUs (Intel Xeon).", "Together these used 17 vCPU-minutes."]}}